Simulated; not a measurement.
{"formula": "Y3RuRh", "space_group": "P2_1/c", "property": "Mössbauer parameters", "of": {"nucleus": "99Ru"}, "method": {"name": "r²SCAN", "program": "dft", "known_error": "In our tests its isomer shifts missed 11 measured ones by 0.06 mm/s on average, of a range of 1.9."}, "notes": ["The parameters are for atoms at rest. Velocities are for the γ ray of 89.4 keV. The coupling is eQVzz, for the excited level's tabulated quadrupole moment Q of +231 mb (Stone, IAEA, INDC(NDS)-0833, 2021).", "The isomer shift is against Ru metal, from the density at the nucleus by a straight line that is fitted to the measured shifts of 11 sites. Four of those are complex ions, which we calculated in salts of our own choice. We haven't compared this nucleus's calculated couplings with measured ones."], "structure": {"cell": {"a": 8.635, "b": 7.305, "c": 7.933, "beta": 112.09}, "sites": [["Y", "4e", 0.0271, 0.0097, 0.2128], ["Y", "4e", 0.2851, 0.6596, 0.1044], ["Y", "4e", 0.3601, 0.1974, 0.9693], ["Ru", "4e", 0.1023, 0.1752, 0.5658], ["Rh", "4e", 0.3835, 0.5219, 0.7949]], "relaxed_in": "r²SCAN", "starting_structure": "a calculated one from the Alexandria database"}, "values": {"sites": {"Ru": {"isomer_shift_mm_per_s": 0.09, "quadrupole_coupling_mm_per_s": 0.57, "Vzz_1e21_V_per_m2": 7.36, "asymmetry": 0.78, "Vzz_axis": "at 39° to its shortest bond (to Y)"}}}, "ground_state": {"method": "r²SCAN", "program": "dft", "energy_above_hull_meV_per_atom": 63, "magnetic_order": "none"}, "notes_on_the_results": {"notes": ["By Löwdin's projections, Ru's d orbitals hold 7.66 electrons, and dxy + dx²−y² − (dxz + dyz)/2 − dz² is −0.04, with z along the axis of Vzz. These counts move charge from anions to cations, so they compare only between sites with like neighbours, and to about 0.03 electron. A positive imbalance makes Vzz more positive, but uneven p orbitals, which aren't counted, often outweigh it."]}, "run_times": {"this_property": ["r²SCAN single point with electric field gradients, 2 runs (20 atoms): 34 s (192 k-points) and 2.0 min (420 k-points) on 16 vCPUs (Intel Xeon).", "r²SCAN single point (20 atoms, 192 k-points): 48 s on 16 vCPUs (Intel Xeon).", "Together these used 54 vCPU-minutes."]}}